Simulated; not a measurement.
{"formula": "C10H12N2O2S", "space_group": "P-1", "property": "Bader charges", "method": {"name": "r²SCAN+rVV10, with Bader's analysis of the density", "program": "our DFT code", "known_error": "In our tests on over 100 crystals, our DFT code's and VASP's mean charges of an element differed by 0.01 e in the median, and by about 0.3 e at most, in perchlorates, where our DFT code's match a calculation with all the electrons."}, "notes": ["Sites are numbered by element in the order of the structure's list, and are given only where an element's atoms differ by 0.05 e or more.", "A Bader charge is not an oxidation state: in a salt it's usually smaller, and in an alloy it also counts how the atoms share the space.", "Our own script averages the atoms' charges, and gives any maximum of the density on a bond between two like atoms of a non-metal or metalloid to those atoms.", "The remaining notes are on the crystal's structure and ground state.", "In a crystal of molecules, the gap in r²SCAN+rVV10 was typically 35 to 45% narrower than by G₀W₀ in our tests."], "structure": {"cell": {"a": 5.62, "b": 10.112, "c": 10.141, "alpha": 109.39, "beta": 95.83, "gamma": 100.39}, "sites": [["C", "2i", 0.0195, 0.1983, 0.4748], ["C", "2i", 0.0619, 0.9467, 0.7749], ["C", "2i", 0.1216, 0.8458, 0.6596], ["C", "2i", 0.1154, 0.7578, 0.0765], ["C", "2i", 0.1421, 0.9981, 0.2456], ["C", "2i", 0.2225, 0.1418, 0.4943], ["C", "2i", 0.2846, 0.0418, 0.3794], ["C", "2i", 0.2935, 0.5073, 0.3432], ["C", "2i", 0.3433, 0.365, 0.2584], ["C", "2i", 0.403, 0.7186, 0.9063], ["H", "2i", 0.029, 0.7253, 0.4344], ["H", "2i", 0.1714, 0.9833, 0.8799], ["H", "2i", 0.1537, 0.5641, 0.9409], ["H", "2i", 0.1393, 0.488, 0.3971], ["H", "2i", 0.189, 0.2978, 0.175], ["H", "2i", 0.2808, 0.8025, 0.675], ["H", "2i", 0.245, 0.5649, 0.2742], ["H", "2i", 0.3285, 0.1748, 0.6], ["H", "2i", 0.3578, 0.9356, 0.086], ["H", "2i", 0.3876, 0.3036, 0.3242], ["H", "2i", 0.4426, -0.0032, 0.3916], ["H", "2i", 0.4532, 0.5749, 0.4229], ["O", "2i", 0.4476, 0.6047, 0.8086], ["O", "2i", 0.4915, 0.1567, 0.0676], ["N", "2i", 0.2144, 0.8989, 0.1285], ["N", "2i", 0.2156, 0.6738, 0.9698], ["S", "2i", 0.1225, 0.3221, 0.8679]], "relaxed_in": "r²SCAN+rVV10", "starting_structure": "a measured one from the Crystallography Open Database"}, "values": {"mean_charges_e": {"C": 0.36, "H": 0.13, "O": -1.2, "N": -1.33, "S": -0.01}, "charges_of_unlike_sites_e": {"C1": -0.04, "C2": -0.02, "C3": -0.05, "C4": 0.78, "C5": 0.36, "C6": -0.03, "C7": -0.03, "C8": -0.01, "C9": 0.43, "C10": 2.16, "H1": 0.07, "H2": 0.09, "H3": 0.49, "H4": 0.02, "H5": 0.06, "H6": 0.05, "H7": 0.04, "H8": 0.06, "H9": 0.51, "H10": 0.04, "H11": 0.06, "H12": 0.02, "O1": -1.15, "O2": -1.26}, "mean_basin_volumes_Å3": {"C": 9.5, "H": 6.0, "O": 15.4, "N": 13.9, "S": 32.1}}, "ground_state": {"method": "r²SCAN+rVV10", "program": "our DFT code", "energy_above_hull_meV_per_atom": 174, "magnetic_order": "none"}, "notes_on_the_results": {"notes": ["The basins leave out 2% of the cell, where the density is under 0.001 electrons per bohr³.", "The remaining notes are on the crystal's structure and ground state.", "Its volume ends 8% smaller than in the measured structure from which it began. The calculation leaves out thermal and zero-point expansion."]}, "run_times": {"this_property": ["Our DFT code, r²SCAN+rVV10 single point with Bader charges (54 atoms, 96 k-points): 28 s on 16 vCPUs (AMD EPYC)."]}}